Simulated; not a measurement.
{"formula": "K2NaAlF6", "space_group": "Fm-3m", "property": "Bader charges", "method": {"name": "r²SCAN, with Bader's analysis of the density", "program": "our DFT code", "known_error": "In our tests on over 100 crystals, our DFT code's and VASP's mean charges of an element differed by 0.01 e in the median, and by about 0.3 e at most, in perchlorates, where our DFT code's match a calculation with all the electrons."}, "notes": ["A Bader charge is not an oxidation state: in a salt it's usually smaller, and in an alloy it also counts how the atoms share the space.", "Our own script averages the atoms' charges, and gives any maximum of the density on a bond between two like atoms of a non-metal or metalloid to those atoms.", "The remaining notes are on the crystal's structure and ground state.", "The gap of a halide in r²SCAN is typically 25 to 35% too narrow, by our tests."], "structure": {"cell": {"a": 8.084}, "sites": [["K", "8c", 0.25, 0.25, 0.25], ["Na", "4a", 0, 0, 0], ["Al", "4b", 0.5, 0.5, 0.5], ["F", "24e", 0.2758, 0, 0]], "relaxed_in": "r²SCAN", "starting_structure": "a measured one from the Crystallography Open Database"}, "values": {"mean_charges_e": {"K": 0.9, "Na": 0.9, "Al": 2.63, "F": -0.89}, "mean_basin_volumes_Å3": {"K": 18.0, "Na": 7.4, "Al": 3.0, "F": 14.3}}, "ground_state": {"method": "r²SCAN", "program": "our DFT code", "energy_above_hull_meV_per_atom": 0, "magnetic_order": "none"}, "run_times": {"this_property": ["Our DFT code, r²SCAN single point with Bader charges (10 atoms, 7×7×7 k-mesh): 6 s on 4 vCPUs (AMD EPYC)."]}}